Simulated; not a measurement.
{"material": "amorphous SiO₂/largely crystalline HfO₂ with an oxide layer of 50% Ba and 50% Ta", "family": "dipole layers between amorphous silica and largely crystalline hafnia", "design": {"dopant": "Ta", "codopant": "Ba", "share": 50}, "added_cations_1e14_per_cm2": {"Ba": 3.63, "Ta": 3.63}, "method": "Learned potentials made this structure. NEP89 quenched the two films, and PET-MAD relaxed them, and then, with every mass set to 25 u, melted the middle of the stack at 5000 K, held it at 3200 K for 4.5 ps, cooled it to 1400 K in 9 ps and then to 100 K, and relaxed it. r²SCAN at 500 eV (PAW, Γ point, dipole correction) then relaxed it for up to 12 steps, towards 0.12 eV/Å. Atoms tagged 0 stayed where the potentials put them, and those tagged 2 moved as one body. The undoped stacks' and crystalline oxides' values were calculated beforehand in the DFT code, with the same PAW files. A threshold shift is the vacuum step of a blank, which is the same stack with a layer of HfO₂, less this stack's.", "check_against_measurements": "This method missed its check: for six elements, differences between mean shifts were 0.32 V off, where 0.25 was allowed and predicting no change gives 0.44. That supports a large change's direction, and not its size. The other quantities are unchecked. No measured shift was compared for Ba.", "limits": "There is no silicon channel, gate metal or fixed charge, and the layer was put at the interface by hand. The potentials have no explicit long-range electrostatics. PET-MAD's energies favour large dipoles more than r²SCAN's do, so it probably exaggerates differences between layers. The slab's free faces can set its gap. The melt's height is fixed by an assumed volume for each oxide, which the added thickness mostly repeats.", "note": "This is one small glass. Its step scatters from glass to glass by 0.6 to 1.2 V, depending on the layer, so only the mean of many is a prediction. A state's shares are as the DFT code divides it among the atoms, and another division would give other shares.", "zero_of_the_shifts": "The blank only adds HfO₂ to HfO₂, which should shift nothing, yet its vacuum step lies 0.26 ± 0.05 V from that of the stack with no layer, for an unknown cause. So the zero of these shifts is unsure by about that much, and those from the blank were mostly more negative than the measured ones.", "threshold_shift_of_all_cells_V": {"mean": -0.731, "standard_error": 0.082, "cells": 128, "mean_from_the_stack_with_no_layer": -0.466}, "r2SCAN": {"vacuum_step_hafnia_less_silica_eV": -1.18, "slab_gap_eV": 4.127, "highest_filled_state_shares": {"Si": 0.0, "O": 0.95, "Hf": 0.04, "Ba": 0.0, "Ta": 0.0}, "lowest_empty_state_shares": {"Si": 0.01, "O": 0.39, "Hf": 0.11, "Ba": 0.02, "Ta": 0.48}, "threshold_shift_V": -0.733, "largest_force_left_eV_per_angstrom": 0.058, "dopants": {"Ba": {"effective_coordination_number": 5.84, "oxygen_bond_angstrom": 2.789, "share_of_its_oxygens_on_Si": 0.47, "share_of_its_oxygens_on_Hf": 0.47}, "Ta": {"effective_coordination_number": 5.0, "oxygen_bond_angstrom": 1.93, "share_of_its_oxygens_on_Si": 0.28, "share_of_its_oxygens_on_Hf": 0.5}}, "Si_O_Si_bridges": 42, "oxygens_on_one_Si": 12, "O_O_bonds": 0}, "structure_from_the_learned_potentials": {"cell_angstrom": [10.5, 10.5, 30.0], "elements": "Si Si O O O O Si Si O Si Si Si O O Si O O O O O Si Si Si O Si Si O O Si Si O Si O O O O O Si Si O O O O O O O O O O O Si O Si O O O Si O O O Si O O O O O O O O Si Si O O O O O O O O Hf Hf O Hf Hf O O Hf O O Hf Hf O O O Hf O O O O O O O Hf O O Hf Hf Hf Hf O O Hf Hf O O O Hf Hf O O O O O O Hf O O Hf Hf O O O O Hf O O Hf O O O Hf O Hf O Ba Ba Ta O O O Ta O O O O O Ba Ba Ta O O Ta O O O O", "tags": "0101000101110111110101010110000011101111000110111011010110100001100110101222221122222221122112121212111111122221122122211121221212122111112211111111111111111111111111", "positions_angstrom": [[0.085, 1.847, 6.429], [1.037, 8.144, 9.46], [5.733, 1.923, 9.092], [1.889, 0.041, 12.876], [9.48, 2.924, 5.798], [9.494, 8.159, 6.369], [8.336, 3.964, 6.425], [9.02, 1.786, 13.263], [6.788, 7.422, 6.139], [2.951, 2.354, 11.065], [6.826, 1.575, 10.245], [2.52, 9.989, 11.502], [6.843, 3.628, 5.85], [3.022, 6.732, 11.688], [4.307, 7.698, 11.436], [1.512, 2.759, 11.634], [5.669, 7.3, 12.185], [7.591, 5.866, 13.458], [8.656, 5.58, 6.32], [7.366, 9.395, 13.144], [0.212, 9.227, 6.72], [0.204, 3.74, 11.543], [4.4, 2.756, 8.696], [8.892, 0.668, 12.061], [8.275, 7.118, 6.801], [8.666, 7.394, 9.955], [1.47, 9.038, 10.746], [4.267, 8.167, 5.358], [3.259, 9.254, 6.108], [3.869, 7.798, 8.476], [1.657, 8.867, 5.997], [5.261, 3.991, 6.111], [7.755, 2.028, 14.196], [7.828, 6.334, 10.857], [9.641, 3.18, 12.632], [4.216, 2.88, 5.486], [3.863, 9.19, 11.953], [7.61, 1.112, 17.413], [6.77, 6.077, 12.115], [3.436, 3.308, 9.853], [1.594, 2.156, 5.88], [10.28, 0.24, 6.233], [2.362, 7.375, 8.904], [4.687, 7.852, 9.859], [3.832, 3.024, 16.672], [8.092, 7.309, 8.421], [8.302, 1.683, 9.587], [2.901, 0.794, 10.613], [6.675, 2.495, 11.595], [3.715, 9.208, 7.678], [5.535, 3.375, 12.367], [8.566, 8.809, 10.775], [5.203, 6.975, 6.037], [5.751, 4.834, 11.74], [8.313, 3.641, 8.005], [6.646, 0.062, 10.793], [7.849, 9.938, 11.723], [0.012, 2.103, 8.031], [10.296, 7.156, 9.847], [4.516, 6.73, 7.477], [3.172, 1.799, 6.157], [5.078, 5.465, 5.411], [3.427, 1.845, 7.768], [0.754, 5.225, 11.924], [10.038, 3.642, 10.065], [3.462, 0.288, 5.601], [4.916, 3.97, 7.723], [4.177, 2.519, 12.096], [6.248, 1.984, 17.175], [9.313, 2.744, 8.899], [1.923, 6.076, 12.732], [0.502, 9.185, 8.339], [5.756, 2.556, 20.407], [4.398, 4.162, 22.83], [1.922, 2.407, 24.587], [4.731, 5.912, 24.641], [9.98, 2.405, 24.642], [1.922, 5.909, 24.588], [0.232, 7.385, 19.525], [9.769, 9.112, 19.356], [3.288, 9.409, 23.114], [7.17, 9.41, 24.586], [5.876, 7.658, 24.216], [0.624, 4.154, 24.217], [4.398, 0.66, 22.83], [1.87, 7.66, 22.629], [0.623, 7.656, 24.216], [5.666, 5.925, 20.875], [2.37, 9.795, 18.699], [0.626, 0.655, 24.217], [8.539, 9.408, 23.114], [0.073, 0.636, 19.085], [4.616, 5.575, 15.767], [9.65, 0.656, 22.829], [4.699, 2.536, 18.55], [7.121, 7.655, 22.629], [2.126, 10.166, 15.616], [1.922, 9.407, 24.587], [8.366, 9.282, 20.97], [7.172, 5.911, 24.589], [7.29, 7.236, 16.033], [3.179, 9.442, 20.968], [7.031, 4.253, 20.44], [3.126, 4.216, 18.903], [0.637, 9.488, 20.877], [1.835, 7.806, 20.517], [1.833, 3.868, 20.538], [3.287, 5.911, 23.115], [5.873, 0.658, 24.217], [4.73, 9.408, 24.641], [7.168, 2.407, 24.586], [4.331, 9.199, 19.117], [1.176, 0.167, 17.4], [9.981, 5.906, 24.639], [1.87, 4.158, 22.631], [8.932, 1.996, 17.221], [8.537, 2.405, 23.115], [8.538, 5.906, 23.114], [4.728, 2.412, 24.642], [7.844, 0.702, 19.01], [3.05, 2.379, 21.001], [2.503, 1.781, 18.527], [9.648, 4.154, 22.83], [4.991, 0.605, 19.113], [3.288, 2.41, 23.114], [7.12, 0.658, 22.63], [8.23, 2.389, 20.983], [5.873, 4.16, 24.218], [9.43, 2.47, 19.293], [7.118, 4.16, 22.631], [8.217, 5.956, 20.991], [1.871, 0.66, 22.629], [9.649, 7.657, 22.827], [7.07, 7.601, 20.535], [7.433, 10.151, 16.638], [2.775, 5.836, 20.926], [6.597, 0.713, 20.593], [0.484, 2.396, 20.772], [4.399, 7.66, 22.828], [9.98, 9.406, 24.641], [1.736, 0.664, 20.462], [8.302, 4.041, 18.958], [4.389, 5.831, 19.402], [3.166, 7.41, 18.93], [2.626, 7.444, 16.052], [9.149, 7.796, 14.096], [1.901, 3.35, 17.373], [5.72, 7.42, 18.787], [4.937, 9.034, 17.048], [8.038, 8.158, 18.707], [6.758, 8.399, 17.268], [10.238, 1.178, 14.188], [10.388, 9.214, 17.344], [2.874, 5.012, 13.547], [5.668, 4.414, 18.69], [1.268, 7.112, 13.759], [5.76, 0.482, 14.464], [7.307, 4.297, 15.822], [1.588, 1.044, 14.44], [2.026, 4.735, 16.095], [5.803, 9.284, 20.588], [3.746, 4.182, 15.002], [0.586, 3.812, 18.688], [2.853, 2.346, 14.342], [5.405, 3.487, 14.011], [1.072, 1.988, 16.321]]}, "structure_after_r2SCAN": {"cell_angstrom": [10.5, 10.5, 30.0], "elements": "Si Si O O O O Si Si O Si Si Si O O Si O O O O O Si Si Si O Si Si O O Si Si O Si O O O O O Si Si O O O O O O O O O O O Si O Si O O O Si O O O Si O O O O O O O O Si Si O O O O O O O O Hf Hf O Hf Hf O O Hf O O Hf Hf O O O Hf O O O O O O O Hf O O Hf Hf Hf Hf O O Hf Hf O O O Hf Hf O O O O O O Hf O O Hf Hf O O O O Hf O O Hf O O O Hf O Hf O Ba Ba Ta O O O Ta O O O O O Ba Ba Ta O O Ta O O O O", "tags": "0101000101110111110101010110000011101111000110111011010110100001100110101222221122222221122112121212111111122221122122211121221212122111112211111111111111111111111111", "positions_angstrom": [[0.085, 1.847, 6.429], [1.035, 8.126, 9.444], [5.733, 1.923, 9.092], [1.947, -0.043, 12.819], [9.48, 2.924, 5.798], [9.494, 8.159, 6.369], [8.336, 3.964, 6.425], [9.151, 1.65, 13.267], [6.788, 7.422, 6.139], [3.008, 2.259, 11.044], [6.856, 1.512, 10.204], [2.59, 9.908, 11.463], [6.843, 3.628, 5.85], [3.096, 6.611, 11.683], [4.36, 7.601, 11.423], [1.546, 2.609, 11.587], [5.722, 7.19, 12.165], [7.66, 5.704, 13.374], [8.656, 5.58, 6.32], [7.465, 9.3, 13.111], [0.212, 9.227, 6.72], [0.268, 3.625, 11.552], [4.4, 2.756, 8.696], [8.992, 0.584, 12.028], [8.275, 7.118, 6.801], [8.697, 7.342, 9.934], [1.49, 8.99, 10.737], [4.267, 8.167, 5.358], [3.259, 9.254, 6.108], [3.869, 7.798, 8.476], [1.657, 8.867, 5.997], [5.261, 3.991, 6.111], [7.894, 1.841, 14.222], [7.864, 6.267, 10.813], [9.724, 3.076, 12.665], [4.216, 2.88, 5.486], [3.905, 9.082, 11.949], [7.96, 0.6, 17.35], [6.816, 5.96, 12.062], [3.44, 3.279, 9.862], [1.594, 2.156, 5.88], [10.28, 0.24, 6.233], [2.362, 7.375, 8.904], [4.707, 7.81, 9.846], [4.151, 2.652, 16.583], [8.092, 7.309, 8.421], [8.32, 1.636, 9.53], [3.009, 0.701, 10.575], [6.763, 2.405, 11.572], [3.715, 9.208, 7.678], [5.614, 3.266, 12.326], [8.634, 8.751, 10.749], [5.203, 6.975, 6.037], [5.787, 4.728, 11.688], [8.313, 3.641, 8.005], [6.72, -0.006, 10.756], [7.924, 9.877, 11.696], [0.012, 2.103, 8.031], [10.324, 7.098, 9.814], [4.516, 6.73, 7.477], [3.172, 1.799, 6.157], [5.078, 5.465, 5.411], [3.427, 1.845, 7.768], [0.89, 5.075, 11.961], [10.04, 3.601, 10.096], [3.462, 0.288, 5.601], [4.916, 3.97, 7.723], [4.242, 2.44, 12.063], [6.576, 1.445, 17.108], [9.313, 2.744, 8.899], [2.067, 5.916, 12.764], [0.502, 9.185, 8.339], [6.12, 2.063, 20.321], [4.793, 3.602, 22.767], [2.316, 1.847, 24.525], [5.125, 5.352, 24.579], [10.375, 1.845, 24.579], [2.316, 5.35, 24.526], [0.647, 6.843, 19.406], [10.176, 8.568, 19.253], [3.682, 8.849, 23.052], [7.565, 8.851, 24.523], [6.27, 7.098, 24.153], [1.019, 3.594, 24.154], [4.793, 0.1, 22.768], [2.265, 7.1, 22.566], [1.018, 7.096, 24.153], [6.053, 5.386, 20.787], [2.78, 9.325, 18.616], [1.021, 0.095, 24.155], [8.933, 8.848, 23.052], [0.433, 0.107, 19.024], [4.809, 5.28, 15.89], [10.045, 0.097, 22.767], [5.052, 2.033, 18.474], [7.515, 7.096, 22.566], [2.403, 9.909, 15.491], [2.316, 8.847, 24.525], [8.789, 8.703, 20.902], [7.567, 5.351, 24.526], [7.642, 6.764, 15.962], [3.556, 8.881, 20.904], [7.404, 3.734, 20.373], [3.514, 3.697, 18.88], [1.028, 8.935, 20.789], [2.219, 7.246, 20.461], [2.227, 3.322, 20.508], [3.682, 5.352, 23.052], [6.268, 0.098, 24.154], [5.124, 8.848, 24.579], [7.563, 1.847, 24.524], [4.719, 8.699, 19.072], [1.579, -0.255, 17.349], [10.376, 5.346, 24.577], [2.265, 3.599, 22.569], [9.279, 1.486, 17.195], [8.932, 1.845, 23.053], [8.932, 5.346, 23.052], [5.122, 1.852, 24.58], [8.164, 0.16, 18.939], [3.435, 1.819, 20.937], [2.88, 1.3, 18.427], [10.043, 3.594, 22.768], [5.33, 0.114, 19.099], [3.682, 1.851, 23.052], [7.515, 0.098, 22.568], [8.604, 1.83, 20.914], [6.267, 3.6, 24.155], [9.808, 1.951, 19.239], [7.512, 3.6, 22.569], [8.612, 5.423, 20.922], [2.265, 0.101, 22.567], [10.043, 7.097, 22.765], [7.478, 7.082, 20.464], [7.824, 9.657, 16.546], [3.182, 5.297, 20.87], [6.951, 0.209, 20.536], [0.873, 1.841, 20.726], [4.794, 7.1, 22.765], [10.375, 8.846, 24.578], [2.111, 0.122, 20.412], [8.683, 3.52, 18.908], [4.787, 5.325, 19.305], [3.547, 6.908, 18.882], [2.686, 7.12, 16.132], [9.277, 7.566, 13.945], [2.25, 2.94, 17.364], [6.116, 6.913, 18.72], [5.312, 8.593, 17.025], [8.429, 7.66, 18.614], [7.118, 7.924, 17.202], [10.383, 1.058, 14.182], [10.881, 8.696, 17.258], [3.077, 4.908, 13.592], [6.055, 3.903, 18.581], [1.386, 6.914, 13.81], [5.908, 0.268, 14.538], [7.517, 3.986, 15.849], [1.727, 0.859, 14.442], [2.252, 4.374, 16.144], [6.201, 8.763, 20.533], [3.946, 3.963, 14.997], [0.958, 3.34, 18.716], [2.936, 2.201, 14.309], [5.56, 3.317, 13.973], [1.307, 1.615, 16.376]]}, "run_times": ["melt and quench of 2 cells with the learned potential PET-MAD, 64 runs (166 atoms): 1,967 to 9,373 s each on 4 vCPUs (AMD EPYC, Intel Xeon).", "r²SCAN relaxation, 128 runs (166 atoms): 128 to 1,095 s each on 16 vCPUs (AMD EPYC, Intel Xeon).", "HSE06 single point, 4 runs (166 atoms): 546 to 1,048 s each on 16 vCPUs (AMD EPYC, Intel Xeon)."]}